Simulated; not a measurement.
{"reaction": "[Si(OH)₄] + C₂H₅NO₂ ⇌ [Si(C₂H₄NO₂)(OH)₃] + H₂O", "what": "Exchange of hydroxide, oxide or water for C₂H₅NO₂, to give Si(IV) with 1 × glycinate, at a net charge of 0", "ligand": {"name": "glycinate", "as_a_neutral_molecule": "C₂H₅NO₂", "SMILES_without_its_movable_protons,_and_with_its_donors_numbered": "[NH2:1]CC([O-:2])=[O:3]"}, "about": "An equilibrium in water at 25 °C and infinite dilution, of the sort that decides what wet etches, cleans and polishes dissolve and keep in solution. A complex here has one central atom, and is given in its lowest form found, with whatever number of bound waters that has. Ions and ligands are crossed to fill series, so many of these species would really precipitate, polymerise or react further, or form too slowly to be seen, and none of that is considered.", "series": ["Exchange of hydroxide, oxide or water for C₂H₅NO₂, to give M(IV) with 1 × glycinate, at a net charge of 0", "Exchange of hydroxide, oxide or water for L, with a charge of 0, to give Si(IV) with 1 × L, at a net charge of 0", "Exchange of hydroxide, oxide or water for C₂H₅NO₂, to give Si(IV) with n × glycinate, at a net charge of 0", "Exchange of hydroxide, oxide or water for C₂H₅NO₂, to give Si(IV) with 1 × glycinate, at a net charge of q"], "method": {"solvent": "There are two models of the water, both inside a continuum. The fuller one gives each solute 12 explicit outer waters, beyond any that are bound to its centre. The other has no outer waters. The continuum has no hydrogen bonds, and hydrates small or highly charged ions too weakly, so without outer waters a reaction that neutralises charge is often too favourable by many powers of ten.", "structures": "The learned potential OrbMol-v2, with a cheap continuum and corrections from DFT, searched the number of bound waters, the donors, the protons' places, the shape and the conformation. The lowest forms were then relaxed in B3LYP-D4 by PySCF, in C-PCM water with SMD's radii, with def2-SVP on H to F, def2-TZVP on heavier atoms (less the main groups' f functions), and diffuse functions on N, chalcogens and halogens. They were ranked by their free energy in ωB97M-V, the main method, less 8 kJ/mol for each bound water, which is our estimate of its gain from outer waters. The lowest was given outer waters, as were any close second and any likely form with one or two more bound waters, which may last only among outer ones. The lowest of those was then taken, by that method and the potential's vibrations, or by DFT's own where those were in doubt. It's used in every method. The model with no outer waters uses the form from which that cluster was begun, which needn't be its own lowest. Except under its clusters, a species is described below as it is with no outer waters.", "outer_waters": "The learned potential searched about 250 arrangements of the outer waters on that form, and B3LYP-D4 relaxed the whole of the likeliest cluster in which the solute keeps its protons and ligands. Its vibrations are from one-sided differences of DFT's forces, less the potential's estimate of their anharmonic error. A solute X has the chemical potential of X(H₂O)₁₂, less that of (H₂O)₁₂ at a twelfth of the liquid's concentration. One minimum so stands for the liquid's many arrangements. Bound waters may come off as it relaxes, which leaves more than 12 outer ones, and those further ones are subtracted at water's own chemical potential. The solute's conformation isn't searched again among the waters, so it may keep an inner hydrogen bond that they would really open. A free ligand, or an ion with only water's ligands, usually has the mean of two or three independent searches. Any CCSD(T) value with outer waters is ωB97M-V's, plus what CCSD(T) changes in the reaction without them, in which each proton is for this counted as H₃O⁺ less H₂O. There is none if a species has another form among the waters.", "free_energies": "All methods share the terms for nuclear motion: a rigid rotor with B3LYP-D4's unscaled harmonic vibrations, from differences of its forces, with Grimme's free-rotor entropy for modes under about 100 cm⁻¹. Small imaginary wavenumbers, which waters' nearly free turns often give, count as real. The terms include the spin's multiplicity and the symmetry number, which for a complex and its clusters is that of its donors on the nearest ideal polyhedron, halved if it's chiral and its ligand isn't. A linear complex has the whole molecule's, if that is larger. Other forms, conformers and orbital degeneracy aren't counted. Solutes are at 1 mol/L, and water is the pure liquid.", "energies": "Final energies are single points by PySCF, in the def2-TZVPD basis with density fitting, in SMD's continuum of water at 25 °C, with SMD18's radii for Br and I and at least 2 Å for each metal. Elements past Kr have def2's scalar-relativistic core potentials, and there is no other relativity, no spin–orbit coupling and no counterpoise correction. The second continuum is C-PCM, with 1.2 times the van der Waals radii (1.32 Å for H, and at least 2.4 Å for metals) and no surface tensions. The values in a vacuum are on the same structures. There most ions with two or more negative charges don't bind their last electrons, which only the basis holds in. CCSD(T) is a composite estimate of its basis limit in a vacuum, with ωB97M-V's solvation energy added: Hartree–Fock in quadruple zeta, MP2's correlation extrapolated from triple and quadruple zeta (both by PySCF), and Psi4's DLPNO-CCSD(T) less its local MP2 in triple zeta, with its normal cut-offs, but for a tight one on pairs and looser ones on triples. The bases are jun-cc-pV(n+d)Z for H, B to F and Al to Cl, cc-pwCVnZ for the d block, and aug-cc-pwCVnZ less its highest diffuse shell for the heavier p block, with core potentials from Cu on. The d block's outer cores and the heavier p block's d shells are correlated, and other cores are frozen. On 14 small reactions of ours, the local approximation was 0.014 eV (0.6% of their mean size) from canonical CCSD(T) on average, and at most 0.04 eV (3%), and bound every complex a little too weakly.", "water": "With outer waters, a water molecule's chemical potential is the step from (H₂O)₁₂ to (H₂O)₁₃, by the means of about 16 searches of each. Without them, it's that of one molecule in the continuum, at 55.34 mol/L.", "properties": "Charges, spins and Wiberg's bond orders are of ωB97M-V's orbitals in SMD, in intrinsic atomic orbitals that are built on the free atoms' Hartree–Fock orbitals. The frontier levels are that calculation's too, where the lowest empty one is often a diffuse state, and the dipole is about the centre of mass.", "tests": "Of 464 species that were searched again with twice the starts, 13 came out over 14 kJ/mol lower with outer waters, which is 2.5 powers of ten in a constant, and 13 as much higher. The largest fall was 25 kJ/mol. Of 925 searches of outer waters on ions that had several, 1 ended over 25 kJ/mol above their middle one, or the lower of two. Such a stray is left out, but wouldn't be noticed in a complex with a ligand, which nearly always has only one. In 189 reactions with no outer waters, ωB97M-V/def2-QZVPPD was 2.9 kJ/mol from the main method on average (4.2% of their free energies' mean size). In 189 reactions with no outer waters, ωB97M-V by Psi4 was 0.9 kJ/mol from the main method on average (1.3% of their free energies' mean size).", "runs": "The runs below include those on rival forms, whose warnings needn't apply to the forms that are used."}, "results": [{"model": "with 12 outer waters", "equation": "[Si(OH)₄] + C₂H₅NO₂ ⇌ [Si(C₂H₄NO₂)(OH)₃] + H₂O", "known_error": "We found too few measured constants of this sort to check it. As a rough guide, this is the check of our binding constants. Against 553 binding constants that were measured, or follow from measured constants, ωB97M-V's values with 12 outer waters were 2.5 powers of ten off on average (50% of their mean size), with a mean error of +1.8.", "scatter": "Independent searches of one solute's outer waters scatter by about 6 kJ/mol, which here is a standard deviation of about 1.3 in the value.", "log₁₀ K of exchange": {"ωB97M-V": -7.5, "PBE0-D3(BJ)": -9.6, "r²SCAN-D4": -9.6, "CCSD(T)": -7.5}, "agreement": "The 4 methods agree in sign, and span 2.1, or 28% of ωB97M-V's value. They share the structures and the model of the water, whose errors aren't in that spread."}, {"model": "with no outer waters", "equation": "[Si(OH)₄] + C₂H₅NO₂ ⇌ [Si(C₂H₄NO₂)(OH)₃] + H₂O", "known_error": "We found too few measured constants of this sort to check it. As a rough guide, this is the check of our binding constants. Against 553 binding constants that were measured, or follow from measured constants, ωB97M-V's values with no outer waters were 9.3 powers of ten off on average (185% of their mean size), with a mean error of +9.3.", "log₁₀ K of exchange": {"ωB97M-V": -4.8, "PBE0-D3(BJ)": -5.0, "r²SCAN-D4": -5.9, "LC-ωPBE-D3(BJ)": -4.4, "CCSD(T)": -4.8}, "agreement": "The 5 methods agree in sign, and span 1.5, or 31% of ωB97M-V's value. They share the structures and the model of the water, whose errors aren't in that spread.", "in_another_continuum": {"ωB97M-V in C-PCM": -2.5}}], "free_energy's_parts_kJ_per_mol": {"ωB97M-V energy in a vacuum": -130.4, "ωB97M-V SMD solvation": 138.6, "B3LYP-D4 nuclear motion, with spin and symmetry": 19.3, "total with no outer waters": 27.5, "ωB97M-V change to the model with outer waters": 15.3, "total with 12 outer waters": 42.8}, "species": [{"species": "[Si(OH)₄]", "spin": "singlet", "coordination_number": 4, "shape": "tetrahedral", "bonds_to_the_centre": [{"donor": "OH", "B3LYP-D4_lengths_Å": [1.635, 1.635, 1.635, 1.635], "ωB97M-V_bond_orders": [0.75, 0.75, 0.75, 0.75]}], "ωB97M-V_charges_e": {"Si": 1.97, "OH, on average": -0.49}, "most_positive_proton": {"on": "O", "ωB97M-V_charge_e": 0.426, "B3LYP-D4_bond_length_Å": 0.969}, "ωB97M-V_levels_eV": {"highest filled": -11.396, "lowest empty": 0.559}, "ωB97M-V_dipole_D": 0.03, "ωB97M-V_SMD_solvation_energy_kJ_per_mol": -68.9, "CCSD_T1_diagnostic": 0.011, "B3LYP-D4_zero_point_energy_kJ_per_mol": 148.4, "B3LYP-D4_symmetric_stretch_of_the_bonds_to_the_centre_cm⁻¹": 768, "symmetry_number": 12, "searched": {"relaxations by the learned potential": 264, "constitutions ranked by DFT": 4, "forms that DFT began to relax": 3}, "its_clusters_with_outer_waters": [{"hydrogen_bonds_given_to_the_outer_waters": 4, "hydrogen_bonds_taken_from_them": 5, "ωB97M-V_charge_on_them_e": 0.13, "B3LYP-D4_bonds_to_the_centre_Å": {"OH": [1.63, 1.635, 1.639, 1.642]}, "ωB97M-V_chemical_potential_less_that_with_no_outer_waters_kJ_per_mol": 4.4}, {"hydrogen_bonds_given_to_the_outer_waters": 4, "hydrogen_bonds_taken_from_them": 4, "ωB97M-V_charge_on_them_e": 0.17, "B3LYP-D4_bonds_to_the_centre_Å": {"OH": [1.634, 1.635, 1.635, 1.64]}, "ωB97M-V_chemical_potential_less_that_with_no_outer_waters_kJ_per_mol": -0.4}, {"hydrogen_bonds_given_to_the_outer_waters": 4, "hydrogen_bonds_taken_from_them": 4, "ωB97M-V_charge_on_them_e": 0.17, "B3LYP-D4_bonds_to_the_centre_Å": {"OH": [1.622, 1.634, 1.637, 1.65]}, "ωB97M-V_chemical_potential_less_that_with_no_outer_waters_kJ_per_mol": -0.3}]}, {"species": "C₂H₅NO₂", "spin": "singlet", "the_ligands'_movable_protons_are_on": {"amine N": 1}, "most_positive_proton": {"on": "N", "ωB97M-V_charge_e": 0.39, "B3LYP-D4_bond_length_Å": 1.029}, "ωB97M-V_most_negative_donor's_charge_e": -0.76, "ωB97M-V_levels_eV": {"highest filled": -9.966, "lowest empty": 1.012}, "ωB97M-V_dipole_D": 15.44, "ωB97M-V_SMD_solvation_energy_kJ_per_mol": -195.6, "CCSD_T1_diagnostic": 0.016, "B3LYP-D4_zero_point_energy_kJ_per_mol": 213.5, "symmetry_number": 1, "searched": {"relaxations by the learned potential": 264, "constitutions ranked by DFT": 4, "forms that DFT began to relax": 11}, "its_clusters_with_outer_waters": [{"hydrogen_bonds_given_to_the_outer_waters": 3, "hydrogen_bonds_taken_from_them": 3, "ωB97M-V_charge_on_them_e": -0.06, "ωB97M-V_chemical_potential_less_that_with_no_outer_waters_kJ_per_mol": -8.4}, {"hydrogen_bonds_given_to_the_outer_waters": 2, "hydrogen_bonds_taken_from_them": 3, "ωB97M-V_charge_on_them_e": -0.11, "ωB97M-V_chemical_potential_less_that_with_no_outer_waters_kJ_per_mol": -5.4}, {"hydrogen_bonds_given_to_the_outer_waters": 3, "hydrogen_bonds_taken_from_them": 5, "ωB97M-V_charge_on_them_e": -0.12, "ωB97M-V_chemical_potential_less_that_with_no_outer_waters_kJ_per_mol": -6.4}]}, {"species": "[Si(C₂H₄NO₂)(OH)₃]", "spin": "singlet", "coordination_number": 5, "shape": "trigonal bipyramidal", "opposite_each_other": ["OH and amine N of C₂H₄NO₂"], "bonds_to_the_centre": [{"donor": "carboxyl O of C₂H₄NO₂", "B3LYP-D4_lengths_Å": [1.748], "ωB97M-V_bond_orders": [0.55]}, {"donor": "amine N of C₂H₄NO₂", "B3LYP-D4_lengths_Å": [2.018], "ωB97M-V_bond_orders": [0.39]}, {"donor": "OH", "B3LYP-D4_lengths_Å": [1.661, 1.665, 1.697], "ωB97M-V_bond_orders": [0.72, 0.71, 0.66]}], "ωB97M-V_charges_e": {"Si": 1.88, "C₂H₄NO₂": -0.32, "OH, on average": -0.52}, "most_positive_proton": {"on": "O", "ωB97M-V_charge_e": 0.414, "B3LYP-D4_bond_length_Å": 0.969}, "ωB97M-V_levels_eV": {"highest filled": -10.683, "lowest empty": 0.687}, "ωB97M-V_dipole_D": 6.44, "ωB97M-V_SMD_solvation_energy_kJ_per_mol": -95.1, "CCSD_T1_diagnostic": 0.0131, "B3LYP-D4_zero_point_energy_kJ_per_mol": 304.7, "symmetry_number": 1, "searched": {"relaxations by the learned potential": 704, "constitutions ranked by DFT": 51, "forms that DFT began to relax": 20}, "B3LYP-D4_harmonic_wavenumbers_cm⁻¹": "72 114 157 188 277 313 334 338 374 386 415 450 478 501 541 631 723 739 748 800 861 875 936 944 951 967 1075 1151 1168 1289 1316 1368 1420 1587 1764 3090 3157 3479 3544 3801 3805 3822", "B3LYP-D4_atoms_Å": "Si 0.000 0.000 0.000; N 1.550 0.458 1.207; C 1.586 1.915 1.408; C 0.177 2.422 1.178; O -0.601 1.538 0.574; O -0.209 3.534 1.489; H 1.424 -0.018 2.105; H 2.433 0.114 0.820; H 2.240 2.385 0.659; H 1.937 2.201 2.408; O 1.097 0.133 -1.245; O -1.416 -0.308 -0.884; O -0.119 -1.378 0.921; H 0.723 -0.017 -2.126; H -1.746 0.417 -1.433; H -0.866 -1.948 0.682", "its_clusters_with_outer_waters": [{"hydrogen_bonds_given_to_the_outer_waters": 4, "hydrogen_bonds_taken_from_them": 5, "ωB97M-V_charge_on_them_e": -0.05, "B3LYP-D4_bonds_to_the_centre_Å": {"carboxyl O of C₂H₄NO₂": [1.754], "amine N of C₂H₄NO₂": [1.992], "OH": [1.657, 1.66, 1.709]}, "ωB97M-V_chemical_potential_less_that_with_no_outer_waters_kJ_per_mol": 0.8}], "the_first_cluster's_B3LYP-D4_atoms_Å": "Si 0.000 0.000 0.000; N 1.647 0.661 0.904; C 1.735 2.112 0.686; C 0.315 2.605 0.496; O -0.555 1.631 0.329; O -0.009 3.782 0.464; H 1.577 0.465 1.906; H 2.494 0.161 0.580; H 2.295 2.326 -0.236; H 2.216 2.644 1.518; O 0.872 -0.041 -1.412; O -1.536 -0.422 -0.621; O 0.026 -1.221 1.119; H 0.338 0.028 -2.240; H -1.947 0.245 -1.224; H -0.696 -1.900 1.096; O -2.774 1.389 -2.269; H -2.649 2.291 -1.886; H -3.689 1.102 -2.035; O -5.188 0.420 -1.374; H -4.809 -0.098 -0.621; H -5.589 -0.239 -1.960; O -0.569 0.590 -3.638; H -0.675 0.114 -4.474; H -1.476 0.805 -3.312; O -3.879 -0.810 0.709; H -4.010 -1.760 0.848; H -2.973 -0.734 0.315; O 3.924 -1.152 0.261; H 3.433 -1.832 0.770; H 3.690 -1.374 -0.670; O 1.293 -3.923 -1.245; H 0.380 -3.588 -1.378; H 1.514 -3.712 -0.313; O -1.352 -2.951 -1.621; H -1.915 -3.150 -2.383; H -1.483 -1.991 -1.416; O -1.733 -3.306 1.076; H -1.702 -3.406 0.097; H -1.230 -4.059 1.422; O 2.084 -2.999 1.313; H 2.054 -3.496 2.144; H 1.355 -2.334 1.368; O -2.301 3.926 -1.253; H -1.573 3.917 -0.596; H -3.061 4.296 -0.779; O 2.831 -1.801 -2.236; H 2.363 -2.630 -1.982; H 2.171 -1.109 -2.004; O 0.826 2.955 -3.043; H 0.464 3.676 -3.578; H 0.345 2.155 -3.348"}], "run_times": ["a search by a learned potential (OrbMol-v2, with a cheap continuum), with single points by B3LYP-D4 in C-PCM water in PySCF, 6 runs (3 to 22 atoms): 18 to 406 s each on 8 vCPUs (AMD EPYC, Intel Xeon).", "relaxation of the likeliest forms by B3LYP-D4 in C-PCM water, in PySCF, 4 runs (3 to 10 atoms): 17 to 198 s each on 4 vCPUs (AMD EPYC).", "a search by a learned potential (OrbMol-v2, with a cheap continuum), with single points and forces by B3LYP-D4 in C-PCM water in PySCF, 3 runs (15 to 22 atoms): 92 to 488 s each on 8 vCPUs (AMD EPYC).", "vibrations by B3LYP-D4 in C-PCM water, in PySCF, 3 runs (3 to 10 atoms): 5 to 109 s each on 4 vCPUs (AMD EPYC).", "def2-TZVPD single points in PySCF, in four functionals in SMD water, and in ωB97M-V also in C-PCM and a vacuum, 11 runs (3 to 19 atoms): 11 to 464 s each on 4 vCPUs (AMD EPYC, Intel Xeon).", "a search for forms with more bound waters by a learned potential (OrbMol-v2, with a cheap continuum), with single points by B3LYP-D4 in C-PCM water in PySCF, 2 runs (15 to 19 atoms): 38 to 43 s each on 8 vCPUs (AMD EPYC, Intel Xeon).", "a search of outer waters by a learned potential (OrbMol-v2, with a cheap continuum), 7 runs (45 to 52 atoms): 643 to 1,175 s each on 32 vCPUs (AMD EPYC).", "relaxation with outer waters by B3LYP-D4 in C-PCM water, in PySCF, 7 runs (45 to 52 atoms): 357 to 1,167 s each on 16 vCPUs (AMD EPYC).", "vibrations with outer waters by B3LYP-D4 in C-PCM water, in PySCF, 8 runs (45 to 52 atoms): 1,275 to 2,010 s each on 32 vCPUs (AMD EPYC, Intel Xeon).", "def2-TZVPD single points in PySCF, in three functionals in SMD water, 7 runs (45 to 52 atoms): 548 to 870 s each on 16 vCPUs (AMD EPYC, Intel Xeon).", "relaxation of the likeliest forms by B3LYP-D4 in C-PCM water, in PySCF, 4 runs (19 atoms): 64 to 336 s each on 8 vCPUs (AMD EPYC, Intel Xeon).", "vibrations by B3LYP-D4 in C-PCM water, in PySCF (16 atoms): 159 s on 16 vCPUs (Intel Xeon)."]}